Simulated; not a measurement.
{"material": "amorphous SiO₂/largely crystalline HfO₂ with an oxide layer of 75% Nb and 25% Al", "family": "dipole layers between amorphous silica and largely crystalline hafnia", "design": {"dopant": "Nb", "codopant": "Al", "share": 25}, "added_cations_1e14_per_cm2": {"Al": 1.81, "Nb": 5.44}, "method": "Learned potentials made this structure. NEP89 quenched the two films, and PET-MAD relaxed them, and then, with every mass set to 25 u, melted the middle of the stack at 5000 K, held it at 3200 K for 4.5 ps, cooled it to 1400 K in 9 ps and then to 100 K, and relaxed it. r²SCAN at 500 eV (PAW, Γ point, dipole correction) then relaxed it for up to 12 steps, towards 0.12 eV/Å. Atoms tagged 0 stayed where the potentials put them, and those tagged 2 moved as one body. The undoped stacks' and crystalline oxides' values were calculated beforehand in the DFT code, with the same PAW files. A threshold shift is the vacuum step of a blank, which is the same stack with a layer of HfO₂, less this stack's.", "check_against_measurements": "This method missed its check: for six elements, differences between mean shifts were 0.32 V off, where 0.25 was allowed and predicting no change gives 0.44. That supports a large change's direction, and not its size. The other quantities are unchecked. Measured with Al alone, in other stacks: +40 mV for each 10¹⁴/cm² (Suarez-Segovia et al., IEEE Electron Device Letters), and +0.12 V for 0.56 nm of its oxide (Zheng et al., IEEE Transactions on Electron Devices, 2022). No measured shift was compared for Nb.", "limits": "There is no silicon channel, gate metal or fixed charge, and the layer was put at the interface by hand. The potentials have no explicit long-range electrostatics. PET-MAD's energies favour large dipoles more than r²SCAN's do, so it probably exaggerates differences between layers. The slab's free faces can set its gap. The melt's height is fixed by an assumed volume for each oxide, which the added thickness mostly repeats.", "note": "This is one small glass. Its step scatters from glass to glass by 0.6 to 1.2 V, depending on the layer, so only the mean of many is a prediction. A state's shares are as the DFT code divides it among the atoms, and another division would give other shares.", "zero_of_the_shifts": "The blank only adds HfO₂ to HfO₂, which should shift nothing, yet its vacuum step lies 0.26 ± 0.05 V from that of the stack with no layer, for an unknown cause. So the zero of these shifts is unsure by about that much, and those from the blank were mostly more negative than the measured ones. This layer's mean shift is negative from the blank and positive from the stack with no layer, so the calculation doesn't show which way it moves a threshold.", "threshold_shift_of_all_cells_V": {"mean": -0.023, "standard_error": 0.067, "cells": 127, "mean_from_the_stack_with_no_layer": 0.238}, "r2SCAN": {"vacuum_step_hafnia_less_silica_eV": -1.126, "slab_gap_eV": 3.38, "highest_filled_state_shares": {"O": 0.94, "Si": 0.0, "Hf": 0.04, "Nb": 0.01, "Al": 0.0}, "lowest_empty_state_shares": {"O": 0.31, "Si": 0.0, "Hf": 0.05, "Nb": 0.64, "Al": 0.0}, "threshold_shift_V": -0.501, "largest_force_left_eV_per_angstrom": 0.101, "dopants": {"Al": {"effective_coordination_number": 4.82, "oxygen_bond_angstrom": 1.837, "share_of_its_oxygens_on_Si": 0.0, "share_of_its_oxygens_on_Hf": 0.6}, "Nb": {"effective_coordination_number": 4.22, "oxygen_bond_angstrom": 1.886, "share_of_its_oxygens_on_Si": 0.09, "share_of_its_oxygens_on_Hf": 0.61}}, "Si_O_Si_bridges": 47, "oxygens_on_one_Si": 2, "O_O_bonds": 0}, "structure_from_the_learned_potentials": {"cell_angstrom": [10.5, 10.5, 30.0], "elements": "O O O Si O Si Si Si O O O O O O Si O Si Si O O O O O O Si O Si O O Si Si Si O Si O O O Si Si O O O O O O O O Si O O O Si O Si O O O O O O Si O Si O Si O Si O Si O Si O O O O O O O Hf O O O O O O Hf Hf Hf O Hf O Hf O O Hf O O O O O O O O O O Hf O O Hf O O O O Hf O Hf Hf O O O O Hf O Hf O O Hf O O O Hf Hf O O Hf Hf Hf Hf O Hf Hf O O Hf O O Nb Nb O O Nb O O O Al Nb Nb O O O O O O Al Nb O O O O O", "tags": "10100011111111100111100011000101010111110011101110101110000000100111000011211211212212221111122212121121122211221111222221211221111121222221222111111111111111111111111111", "positions_angstrom": [[5.746, 7.875, 11.684], [4.009, 0.845, 6.015], [1.24, 1.633, 12.395], [4.506, 9.771, 6.13], [3.148, 3.468, 6.482], [2.521, 4.906, 7.079], [3.421, 5.018, 10.054], [9.09, 2.97, 9.51], [5.381, 10.488, 12.541], [10.127, 6.025, 11.163], [9.268, 2.414, 12.677], [10.236, 9.544, 12.683], [2.283, 5.792, 10.897], [8.608, 7.412, 12.655], [5.337, 1.61, 12.352], [4.399, 2.02, 8.375], [7.486, 9.611, 6.322], [3.997, 2.063, 9.942], [3.802, 1.806, 12.885], [3.031, 0.883, 10.545], [7.668, 9.778, 12.081], [7.993, 0.663, 6.18], [10.472, 0.589, 6.565], [8.596, 8.468, 5.907], [6.16, 9.452, 11.597], [7.455, 6.187, 10.594], [9.773, 7.464, 6.463], [3.448, 8.718, 5.419], [9.188, 4.302, 8.592], [2.642, 0.895, 12.139], [3.411, 1.947, 7.078], [8.597, 6.062, 11.752], [0.634, 7.739, 5.574], [0.2, 2.767, 11.984], [2.069, 1.305, 7.736], [2.409, 9.887, 12.679], [1.303, 7.482, 12.778], [8.965, 8.857, 11.985], [1.082, 6.784, 11.293], [7.879, 3.076, 10.581], [2.666, 6.396, 6.371], [0.243, 10.16, 8.96], [9.164, 8.651, 10.379], [3.233, 3.442, 10.333], [0.803, 4.167, 12.612], [9.349, 5.873, 6.39], [5.895, 9.849, 10.045], [1.157, 9.058, 13.328], [1.144, 7.965, 10.179], [8.902, 1.745, 8.458], [5.369, 2.0, 10.778], [9.834, 4.478, 7.104], [4.857, 5.529, 10.626], [7.903, 3.173, 12.218], [10.47, 2.848, 10.38], [1.863, 9.152, 7.259], [10.144, 7.732, 8.04], [6.03, 9.548, 5.549], [9.42, 3.087, 6.299], [0.948, 4.583, 7.253], [9.185, 1.55, 6.858], [3.348, 5.159, 8.436], [5.931, 6.727, 10.513], [7.209, 9.273, 7.884], [2.166, 7.961, 6.145], [6.59, 2.492, 12.914], [10.414, 8.626, 9.362], [8.162, 4.744, 12.6], [1.078, 0.036, 7.62], [4.611, 9.432, 7.728], [5.838, 8.989, 8.682], [5.655, 7.423, 9.071], [8.116, 1.776, 18.133], [7.148, 4.914, 16.406], [1.602, 4.244, 24.529], [2.985, 4.15, 20.661], [0.837, 5.736, 18.716], [4.041, 0.735, 24.579], [9.82, 0.69, 19.081], [2.974, 0.807, 20.862], [1.638, 2.497, 22.572], [8.372, 3.969, 20.332], [1.601, 0.744, 24.525], [6.854, 7.738, 24.529], [0.454, 0.647, 20.909], [5.479, 4.238, 23.055], [0.231, 4.24, 23.053], [8.147, 5.987, 24.153], [0.448, 4.391, 20.909], [7.157, 2.423, 20.407], [4.029, 7.507, 17.355], [1.849, 6.016, 20.532], [6.313, 7.579, 16.003], [4.044, 4.237, 24.579], [5.479, 0.736, 23.056], [9.292, 0.74, 24.581], [1.108, 9.411, 14.917], [1.64, 9.488, 22.571], [5.736, 2.595, 18.942], [9.295, 4.239, 24.579], [5.444, 0.335, 17.99], [0.578, 7.785, 20.595], [9.61, 2.491, 22.763], [8.234, 0.697, 20.501], [0.198, 2.607, 19.177], [8.145, 9.486, 24.155], [9.615, 9.492, 22.765], [4.362, 2.486, 22.766], [7.413, 9.2, 20.375], [3.055, 7.757, 20.843], [6.889, 5.989, 22.57], [9.613, 5.989, 22.76], [3.765, 9.565, 19.287], [2.373, 6.351, 17.26], [5.836, 7.702, 20.97], [10.009, 7.547, 18.56], [8.144, 2.488, 24.156], [4.364, 9.486, 22.763], [6.89, 9.483, 22.572], [6.854, 4.241, 24.526], [1.603, 7.737, 24.523], [4.566, 7.645, 19.425], [1.64, 5.985, 22.567], [5.33, 9.092, 16.793], [2.191, 1.527, 16.458], [4.364, 5.986, 22.763], [0.228, 0.742, 23.056], [5.692, 0.764, 20.874], [8.334, 7.6, 20.851], [5.785, 4.245, 20.913], [1.965, 9.494, 20.471], [1.728, 2.499, 20.474], [9.295, 7.737, 24.576], [8.761, 5.938, 19.03], [0.231, 7.738, 23.051], [5.482, 7.736, 23.056], [2.895, 5.986, 24.151], [2.894, 2.488, 24.154], [4.044, 7.736, 24.58], [7.312, 5.846, 20.496], [2.895, 9.485, 24.153], [6.887, 2.487, 22.573], [6.851, 0.737, 24.526], [4.391, 4.201, 19.196], [0.125, 3.234, 15.161], [1.207, 8.01, 17.481], [7.257, 6.445, 17.176], [4.403, 0.914, 19.493], [3.33, 4.376, 17.32], [6.327, 8.577, 18.618], [1.35, 4.378, 14.428], [9.054, 9.3, 18.993], [10.19, 0.803, 16.938], [1.243, 10.278, 18.645], [3.338, 2.888, 16.34], [9.455, 2.528, 16.541], [1.68, 10.232, 16.621], [6.453, 0.019, 15.794], [7.878, 2.334, 15.585], [5.975, 5.887, 18.88], [5.017, 2.45, 16.216], [3.367, 6.022, 19.16], [3.406, 9.752, 16.375], [9.903, 4.37, 19.277], [6.523, 1.579, 16.758], [9.548, 4.034, 17.52], [8.935, 7.292, 16.919], [2.896, 3.546, 14.741], [3.245, 2.356, 18.938], [1.577, 5.923, 15.432]]}, "structure_after_r2SCAN": {"cell_angstrom": [10.5, 10.5, 30.0], "elements": "O O O Si O Si Si Si O O O O O O Si O Si Si O O O O O O Si O Si O O Si Si Si O Si O O O Si Si O O O O O O O O Si O O O Si O Si O O O O O O Si O Si O Si O Si O Si O Si O O O O O O O Hf O O O O O O Hf Hf Hf O Hf O Hf O O Hf O O O O O O O O O O Hf O O Hf O O O O Hf O Hf Hf O O O O Hf O Hf O O Hf O O O Hf Hf O O Hf Hf Hf Hf O Hf Hf O O Hf O O Nb Nb O O Nb O O O Al Nb Nb O O O O O O Al Nb O O O O O", "tags": "10100011111111100111100011000101010111110011101110101110000000100111000011211211212212221111122212121121122211221111222221211221111121222221222111111111111111111111111111", "positions_angstrom": [[5.758, 7.829, 11.685], [4.009, 0.845, 6.015], [1.181, 1.448, 12.3], [4.506, 9.771, 6.13], [3.148, 3.468, 6.482], [2.521, 4.906, 7.079], [3.426, 4.957, 10.043], [9.076, 2.969, 9.505], [5.409, 10.426, 12.56], [10.112, 5.911, 11.153], [9.221, 2.312, 12.634], [10.266, 9.422, 12.739], [2.248, 5.679, 10.858], [8.617, 7.331, 12.655], [5.321, 1.535, 12.332], [4.399, 2.02, 8.375], [7.486, 9.611, 6.322], [3.99, 1.997, 9.935], [3.764, 1.692, 12.802], [3.026, 0.785, 10.488], [7.694, 9.711, 12.106], [7.993, 0.663, 6.18], [10.472, 0.589, 6.565], [8.596, 8.468, 5.907], [6.19, 9.4, 11.607], [7.447, 6.142, 10.589], [9.773, 7.464, 6.463], [3.448, 8.718, 5.419], [9.188, 4.302, 8.592], [2.616, 0.758, 12.078], [3.411, 1.947, 7.078], [8.586, 5.99, 11.748], [0.634, 7.739, 5.574], [0.169, 2.637, 11.963], [2.069, 1.305, 7.736], [2.411, 9.766, 12.675], [1.322, 7.335, 12.733], [8.985, 8.783, 12.013], [1.064, 6.676, 11.255], [7.854, 3.057, 10.563], [2.666, 6.396, 6.371], [0.243, 10.16, 8.96], [9.189, 8.616, 10.401], [3.246, 3.382, 10.328], [0.825, 3.949, 12.706], [9.349, 5.873, 6.39], [5.922, 9.82, 10.06], [1.194, 8.872, 13.314], [1.136, 7.89, 10.165], [8.902, 1.745, 8.458], [5.366, 1.915, 10.759], [9.834, 4.478, 7.104], [4.849, 5.5, 10.614], [7.872, 3.114, 12.204], [10.451, 2.825, 10.372], [1.863, 9.152, 7.259], [10.144, 7.732, 8.04], [6.03, 9.548, 5.549], [9.42, 3.087, 6.299], [0.948, 4.583, 7.253], [9.185, 1.55, 6.858], [3.348, 5.159, 8.436], [5.927, 6.697, 10.501], [7.209, 9.273, 7.884], [2.166, 7.961, 6.145], [6.549, 2.452, 12.896], [10.426, 8.614, 9.368], [8.143, 4.677, 12.601], [1.078, 0.036, 7.62], [4.611, 9.432, 7.728], [5.838, 8.989, 8.682], [5.655, 7.423, 9.071], [8.176, 0.992, 18.176], [7.278, 4.17, 16.343], [1.643, 3.467, 24.586], [3.033, 3.394, 20.731], [0.934, 4.967, 18.766], [4.082, -0.042, 24.636], [9.881, -0.072, 19.13], [3.034, 0.04, 20.929], [1.678, 1.72, 22.629], [8.422, 3.2, 20.386], [1.642, -0.033, 24.582], [6.895, 6.961, 24.587], [0.507, -0.126, 20.962], [5.52, 3.461, 23.113], [0.272, 3.464, 23.11], [8.188, 5.21, 24.21], [0.495, 3.638, 20.961], [7.211, 1.653, 20.469], [4.139, 6.767, 17.426], [1.919, 5.257, 20.597], [6.452, 6.823, 16.126], [4.085, 3.46, 24.637], [5.519, -0.041, 23.114], [9.333, -0.037, 24.638], [1.199, 9.003, 14.927], [1.68, 8.712, 22.628], [5.807, 1.836, 18.981], [9.336, 3.462, 24.636], [5.486, -0.4, 18.028], [0.643, 7.017, 20.649], [9.651, 1.715, 22.82], [8.293, -0.058, 20.558], [0.255, 1.851, 19.243], [8.186, 8.71, 24.212], [9.656, 8.715, 22.823], [4.403, 1.71, 22.823], [7.505, 8.428, 20.461], [3.122, 7.004, 20.914], [6.93, 5.212, 22.627], [9.654, 5.212, 22.817], [3.822, 8.808, 19.35], [2.486, 5.627, 17.349], [5.907, 6.915, 21.032], [10.13, 6.788, 18.597], [8.185, 1.712, 24.213], [4.405, 8.709, 22.82], [6.931, 8.706, 22.629], [6.894, 3.464, 24.583], [1.644, 6.961, 24.58], [4.644, 6.903, 19.499], [1.681, 5.209, 22.624], [5.437, 8.339, 16.872], [2.332, 0.876, 16.519], [4.405, 5.21, 22.82], [0.269, -0.035, 23.113], [5.74, 0.019, 20.932], [8.396, 6.835, 20.977], [5.837, 3.478, 20.967], [2.023, 8.73, 20.529], [1.788, 1.729, 20.533], [9.336, 6.96, 24.633], [8.858, 5.211, 19.133], [0.272, 6.961, 23.108], [5.523, 6.959, 23.113], [2.936, 5.209, 24.209], [2.935, 1.711, 24.212], [4.085, 6.959, 24.637], [7.381, 5.092, 20.563], [2.936, 8.708, 24.211], [6.928, 1.71, 22.63], [6.892, -0.04, 24.583], [4.459, 3.444, 19.278], [0.192, 2.584, 15.246], [1.336, 7.28, 17.583], [7.398, 5.634, 17.226], [4.46, 0.156, 19.547], [3.465, 3.657, 17.383], [6.403, 7.867, 18.715], [1.372, 3.795, 14.528], [9.152, 8.522, 19.073], [10.293, 0.112, 17.004], [1.337, 9.579, 18.7], [3.454, 2.237, 16.329], [9.518, 1.813, 16.6], [1.8, 9.605, 16.689], [6.572, -0.751, 15.872], [7.959, 1.58, 15.633], [6.09, 5.124, 18.916], [5.106, 1.71, 16.208], [3.463, 5.271, 19.252], [3.496, 9.023, 16.456], [9.96, 3.609, 19.356], [6.593, 0.83, 16.803], [9.535, 3.295, 17.622], [9.09, 6.474, 16.959], [2.939, 2.978, 14.804], [3.312, 1.612, 19.029], [1.605, 5.296, 15.551]]}, "run_times": ["melt and quench of 2 cells with the learned potential PET-MAD, 64 runs (170 atoms): 2,141 to 6,332 s each on 4 vCPUs (AMD EPYC, Intel Xeon).", "r²SCAN relaxation, 128 runs (170 atoms): 119 to 1,205 s each on 16 vCPUs (AMD EPYC, Intel Xeon).", "HSE06 single point, 4 runs (170 atoms): 407 to 812 s each on 16 vCPUs (AMD EPYC)."]}